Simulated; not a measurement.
{"formula": "Ca4AgSn3", "space_group": "P4/mmm", "property": "Mössbauer parameters", "of": {"nucleus": "119Sn"}, "method": {"name": "r²SCAN", "program": "dft", "known_error": "In our tests its isomer shifts missed 27 measured ones by 0.12 mm/s on average, and its splittings were typically a quarter off, and too large for tin(II)."}, "notes": ["The parameters are for atoms at rest. Velocities are for the γ ray of 23.87 keV. The splitting has the sign of eQVzz, for the excited level's tabulated quadrupole moment Q of −132 mb (Stone, IAEA, INDC(NDS)-0833, 2021). A site's number counts its element's sites in the structure's order.", "The isomer shift is against CaSnO₃ or SnO₂, from the density at the nucleus by a straight line that is fitted to the measured shifts of 27 sites. How well it ranks similar crystals hasn't been tested.", "Spin–orbit coupling is left out, which can move the gradients at and beside Sn. In our tests it moved some heavy elements' by next to nothing, and Bi's in Bi₂Se₃ by over half."], "caution": "Some of these results are doubtful; see the notes after them.", "values": {"sites": {"Sn1": {"isomer_shift_mm_per_s": 2.18, "quadrupole_splitting_mm_per_s": 1.11, "Vzz_1e21_V_per_m2": -13.5, "asymmetry": 0, "Vzz_axis": "along c"}, "Sn2": {"isomer_shift_mm_per_s": 2.09, "quadrupole_splitting_mm_per_s": -0.7, "Vzz_1e21_V_per_m2": 8.43, "asymmetry": 0, "Vzz_axis": "along c"}, "Sn3": {"isomer_shift_mm_per_s": 2.31, "quadrupole_splitting_mm_per_s": null}}, "mean_isomer_shift_mm_per_s": 2.2}, "structure": {"cell": {"a": 5.336, "c": 7.685}, "sites": [["Ca", "4i", 0, 0.5, 0.2444], ["Ag", "1a", 0, 0, 0], ["Sn", "1b", 0, 0, 0.5], ["Sn", "1c", 0.5, 0.5, 0], ["Sn", "1d", 0.5, 0.5, 0.5]], "relaxed_in": "r²SCAN", "starting_structure": "a calculated one from the Alexandria database"}, "ground_state": {"method": "r²SCAN", "program": "dft", "energy_above_hull_meV_per_atom": 74, "magnetic_order": "none"}, "notes_on_the_results": {"notes": ["At Sn2, a coarser mesh of k-points changes the quadrupole splitting by 0.06 mm/s.", "At Sn3 the quadrupole splitting comes out as 0.25 mm/s in size. That isn't given as a value, since a coarser mesh of k-points changes it by 0.07 mm/s.", "By Löwdin's projections, Sn1's valence shell holds 1.52 s and 3.17 p electrons, of which the p orbital along the axis of Vzz holds 1.23 electrons, and the two across it 0.97 each on average; Sn2's valence shell holds 1.48 s and 3.34 p electrons, of which the p orbital along the axis of Vzz holds 0.98 electrons, and the two across it 1.18 each on average. These counts move charge from anions to cations, so they compare only between sites with like neighbours, and to about 0.03 electron. In our tests such counts followed large changes of a gradient, but not always those of about 10%. In a few test crystals an s electron was worth about +3.6 mm/s of shift, and a p electron −0.4."]}, "run_times": {"this_property": ["r²SCAN single point with electric field gradients (8 atoms, 1,792 k-points): 11 s on 16 vCPUs (AMD EPYC).", "r²SCAN single point with electric field gradients (8 atoms, 864 k-points): 25 s on 4 vCPUs (AMD EPYC).", "r²SCAN single point (8 atoms, 392 k-points): 19 s on 4 vCPUs (AMD EPYC).", "Together these used 5.9 vCPU-minutes."]}}